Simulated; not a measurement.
{"formula": "AuSeO4", "space_group": "P-1", "property": "Mössbauer parameters", "of": {"nucleus": "197Au"}, "method": {"name": "r²SCAN+rVV10", "program": "dft", "known_error": "Those of linear gold(I) were 11 to 38% too small, and those of square-planar gold(III) up to 1.9 mm/s off, most of all where the measured one is near zero."}, "notes": ["Spin–orbit coupling is left out, which can move the gradients at and beside Au. In our tests it moved some heavy elements' by next to nothing, and Bi's in Bi₂Se₃ by over half.", "The line was fitted to shifts from −1.47 to +2.45 mm/s, so one outside that range may be further off."], "caution": "The crystal's structure or ground state is in some doubt; see the notes after the results.", "structure": {"cell": {"a": 4.874, "b": 5.095, "c": 8.093, "alpha": 91.05, "beta": 99.63, "gamma": 111.78}, "sites": [["Au", "1a", 0, 0, 0], ["Au", "1g", 0, 0.5, 0.5], ["Se", "2i", 0.4284, 0.047, 0.7422], ["O", "2i", 0.2059, 0.7073, 0.7356], ["O", "2i", 0.2014, 0.9048, 0.2142], ["O", "2i", 0.3829, 0.2122, 0.5798], ["O", "2i", 0.3863, 0.2019, 0.9202]], "relaxed_in": "r²SCAN+rVV10", "starting_structure": "a calculated one from the Alexandria database"}, "values": {"sites": {"Au1": {"isomer_shift_mm_per_s": null, "quadrupole_splitting_mm_per_s": -0.53, "Vzz_1e21_V_per_m2": -4.86, "asymmetry": 0.38, "Vzz_axis": "at 49° to its shortest bond (to O)"}, "Au2": {"isomer_shift_mm_per_s": null, "quadrupole_splitting_mm_per_s": -2.71, "Vzz_1e21_V_per_m2": -23.8, "asymmetry": 0.69, "Vzz_axis": "towards a neighbouring O"}}}, "ground_state": {"method": "r²SCAN+rVV10", "program": "dft", "energy_above_hull_meV_per_atom": 110, "magnetic_order": "none"}, "notes_on_the_results": {"notes": ["The parameters are for atoms at rest. Velocities are for the γ ray of 77.3 keV. The splitting has the sign of eQVzz, for the ground level's tabulated quadrupole moment Q of +547 mb (Stone, IAEA, INDC(NDS)-0833, 2021). A site's number counts its element's sites in the structure's order.", "At Au1 the isomer shift comes out as −0.16 mm/s.", "At Au2 the isomer shift comes out as −2.64 mm/s.", "By Löwdin's projections in the DFT code, Au1's d orbitals hold 9.00 electrons, and dxy + dx²−y² − (dxz + dyz)/2 − dz² is −0.17, with z along the axis of Vzz; Au2's d orbitals hold 9.60 electrons, and dxy + dx²−y² − (dxz + dyz)/2 − dz² is +0.32, with z along the axis of Vzz. These counts move charge from anions to cations, so they compare only between sites with like neighbours, and to about 0.03 electron. A positive imbalance makes Vzz more positive, but uneven p orbitals, which aren't counted, often outweigh it.", "The isomer shift is against a source in Pt, from the density at the nucleus by a straight line that is fitted to the measured shifts of 12 sites. It misses those by nearly a fifth of their range, so the shift isn't given as a value.", "The remaining notes are on the crystal's structure and ground state.", "In r²SCAN+rVV10, a gap as narrow as this crystal's is often half the real one, or less."]}, "run_times": {"this_property": ["r²SCAN+rVV10 single point with electric field gradients (12 atoms, 224 k-points): 76 s on 4 vCPUs (Intel Xeon).", "r²SCAN+rVV10 single point (12 atoms, 224 k-points): 16 s on 16 vCPUs (AMD EPYC).", "Together these used 9.3 vCPU-minutes."]}}